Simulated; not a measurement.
{"formula": "ScCoSi2", "space_group": "Cmcm", "property": "surface energy and work function", "of": {"face": "(0 0 1)", "termination": "Si, with ScCo at 1.21 Å beneath it as cut"}, "method": {"name": "r²SCAN on a slab", "program": "dft", "known_error": "In our r²SCAN tests, work functions were 0.2 eV too low on average and up to 0.7 (37 faces of 16 crystals), and five elements' mean surface energies within 21% of measurement; compounds' are untested."}, "notes": ["The slab has no spin, so any moment that Co would take up at the face is left out.", "The surface stress is rough: in our test on one face of a metal, it went from 0.8 to 1.9 N/m with the mesh and the thickness.", "The cut breaks 22.3 Sc–Si (2.75 Å), 11.2 Co–Si (2.32 Å) and 5.6 Sc–Sc (3.32 Å) bonds per nm², for the two new faces together.", "The slab is bare and stoichiometric. A learned potential (PET-OMat) chose its cut and starting positions, from which r²SCAN relaxed it. A reconstruction may have been missed, and no other thickness was tried.", "The remaining notes are on the crystal's structure and ground state.", "r²SCAN puts the magnetic metals Cr, Fe and Co too low in energy beside many of their compounds, so one that has been made can seem unstable, most of all where that element is among its competing phases."], "values": {"surface_energy_J_per_m2": 1.73, "work_function_eV": 4.42, "tensile_surface_stress_averaged_over_directions_N_per_m": 1.0, "outer_atoms_move_out_from_slab_middle_A": {"Si": -0.14}}, "structure": {"cell": {"a": 3.857, "b": 9.289, "c": 6.122}, "sites": [["Sc", "4c", 0, 0.0698, 0.25], ["Co", "4c", 0, 0.7922, 0.25], ["Si", "8f", 0, 0.3584, 0.0522]], "relaxed_in": "r²SCAN", "starting_structure": "a guess, made by putting other elements into another crystal's structure, and relaxing or resizing it with learned potentials", "slab": {"atoms": 24, "thickness_A": 18.4, "surface_cell": {"a": 3.86, "b": 5.03, "gamma": 67.5}}}, "ground_state": {"method": "r²SCAN", "program": "dft", "energy_above_hull_meV_per_atom": 34, "magnetic_order": "none"}, "notes_on_the_results": {"notes": ["The remaining notes are on the crystal's structure and ground state.", "The crystal lies 34 meV per atom above another structure of this formula, one from our own calculations in space group P6_3/mmc."]}, "run_times": {"this_property": ["The learned potential PET-OMat, first guess at the structure, which DFT may not use (8 atoms): 8 s on 4 vCPUs (AMD EPYC).", "The learned potential PET-OMat, screening and relaxations of candidate slabs, 3 runs (at most 112 atoms): from 34 s (1 face) to 2.3 min (13 faces) on 16 vCPUs, summing to 3.5 min.", "r²SCAN relaxation in a fixed cell, 3 runs (24 atoms, cell with vacuum): from 36 s (60 k-points, 5 steps) to 68 s (50 k-points, 6 steps) on 16 vCPUs (Intel Xeon), summing to 2.4 min.", "r²SCAN single point, 6 runs: from 22 s (8 atoms, 2,475 k-points) to 53 s (24 atoms, 225 k-points, cell with vacuum) on 16 vCPUs (Intel Xeon), summing to 3.4 min.", "Together these used 2.5 vCPU-hours.", "These runs were for 3 cuts of its faces together."]}}